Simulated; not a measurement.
{"material": "P6/mmm NbAu₂(11-20) on P6₃/mmc La(0001)", "family": "joints between two conductors", "design": {"substrate": "La", "film": "NbAu2", "fit": 1}, "method": "One abrupt interface between two stoichiometric slabs in vacuum, at 0 K, with the film strained to the substrate. Indices are on the axes of each space group's standard setting. Each crystal was relaxed beforehand in r²SCAN+rVV10 in VASP. The learned potential PET-MAD ranked its faces and endings, and with D3 chose the arrangement, and but for magnetic metals and some other magnets set the film's thinning and inner displacements and each slab's far face, which DFT holds as they are. r²SCAN+rVV10 in our DFT code (PAW, 480 eV, dipole correction) relaxed up to 6 Å on each side of the interface, and the same atoms of each slab alone, for up to three pairs of endings. The values are those of the pair with the highest work of separation less the cost of its two cuts, which is the potential's less what the bare slabs gain in DFT.", "check_against_measurements": {"summary": "The works were compared with published values for 30 pairs. The 6 pairs of solid elements, whose values rest on estimated surface energies, were 0.27 J/m² off (root mean square), but the 24 of a metal on a carbide, nitride or boride, mostly measured as liquid drops and then raised by 28% (the median by which the solid metals' calculated surface energies exceed their liquids' measured surface tensions), were 1.3 J/m² too high on average, and their differences hardly beat predicting none (1.15 against 1.26 J/m²). The work functions of 41 faces, nearly all of elements, were 0.31 eV off, and 0.11 eV too low on average. Works between other compounds, and the distance, are unchecked. About a fifth of the library was added after this comparison: most of its magnets, ordered alloys and semimetals, every crystal of over 24 atoms, and those with Pr, Nd or a noble gas.", "properties": {"work of separation": {"bar": "missed, with an error in a change of 1.18 J/m², against a bar of 0.45 and 1.44 for predicting no change", "least_change_taken_as_resolved": "1.45 J/m²"}, "contact potential": {"bar": "missed, with an error in a change of 0.41 eV, against a bar of 0.30 and 0.82 for predicting no change", "least_change_taken_as_resolved": "0.45 eV"}}}, "warnings": ["Nothing tests how far the two crystals would react in time, or whether this interface could be grown. Other faces, endings or oxygen contents can give very different values."], "caution": "Some of these results are doubtful; see the notes after them.", "substrate": {"formula": "La", "space_group": "P6_3/mmc", "lattice_lengths_A": [3.75, 3.75, 11.956], "face": "(0001)", "cells_in_the_ending": 1, "outer_planes_before_relaxing": "La, La at 3.0 Å", "bare_work_function_eV": 3.34}, "film": {"formula": "NbAu2", "space_group": "P6/mmm", "lattice_lengths_A": [4.65, 4.65, 2.733], "face": "(11-20)", "cells_in_the_ending": 1, "outer_planes_before_relaxing": "NbAu₂, NbAu₂ at 2.3 Å", "on_the_relaxed_bare_face": "each element's outermost atom lies at a depth of 0.0 Å for Au and 0.3 Å for Nb", "note": "The lattice lengths are the unstrained crystal's, and the bare levels the strained film's.", "bare_work_function_eV": 5.17}, "fit": "5 cells of NbAu₂(11-20) on 9 of La(0001), with [1-10-2] along [5-4-10], in 109.6 Å² and 111 atoms; the film is strained by +1.9% and −2.3% in the plane and +0.2% along its normal", "values": {"work_of_separation_J_per_m2": 2.98, "shortest_distance_across_A": 2.9, "contact_potential_eV": 1.84}, "standard_errors": {}, "definitions": {"work_of_separation_J_per_m2": "The energy to part the interface into two relaxed slabs, with the film still strained.", "shortest_distance_across_A": "The shortest distance between an atom of the substrate and one of the film.", "contact_potential_eV": "The film's work function less the substrate's, on the bare faces that join."}, "search": ["the learned potential PET-MAD, with D3's dispersion, relaxed 32 placings, and has a work of separation of 2.96 J/m² for this one", "La ends, before relaxing and in one cell of its face, in La, La at 3.0 Å", "NbAu₂ ends, before relaxing and in one cell of its face, in NbAu₂, NbAu₂ at 2.3 Å"], "other_endings": [], "bonding": "shortest distance across 2.90 Å (Nb–La, the film's atom first); contacts within 1.17 times their covalent radii and 0.7 Å of both atoms' shortest: Nb–La 6.4 per nm² at 2.90–3.57 Å, Au–La 13.7 per nm² at 2.91–3.56 Å", "structure": {"cell_A": [[-1.875, 9.743, 0.0], [-11.251, 0.0, 0.0], [0.0, 0.0, 34.56]], "symbols": "La La La La La La La La La La La La La La La La La La La La La La La La La La La La La La La La La La La La Nb Au Au Nb Au Au Nb Au Au Nb Au Au Nb Au Au Nb Au Au Nb Au Au Nb Au Au Nb Au Au Nb Au Au Nb Au Au Nb Au Au Nb Au Au Nb Au Au Nb Au Au Nb Au Au Nb Au Au Nb Au Au Nb Au Au Nb Au Au Nb Au Au Nb Au Au Nb Au Au Nb Au Au Nb Au Au", "substrate_atoms": 36, "positions_from_the_learned_potential_A": [[-7.5, 2.16, 6.92], [-9.36, 9.73, 9.68], [-3.96, 2.27, 12.57], [-4.92, 0.45, 15.36], [-9.37, 5.41, 6.92], [-9.36, 3.24, 9.68], [-5.52, 5.57, 12.77], [-6.81, 3.75, 15.52], [-11.25, 8.65, 6.92], [-11.24, 6.48, 9.68], [-7.89, 8.67, 12.62], [-9.46, 7.02, 15.48], [-3.75, 2.16, 6.92], [-5.61, 9.73, 9.68], [-11.41, 2.18, 12.84], [-1.2, 0.64, 15.39], [-5.62, 5.41, 6.92], [-5.61, 3.24, 9.68], [-1.71, 5.55, 12.76], [-3.2, 3.63, 15.31], [-7.5, 8.65, 6.92], [-7.49, 6.48, 9.68], [-4.0, 8.72, 12.62], [-5.79, 7.21, 15.49], [-11.25, 2.16, 6.92], [-13.11, 9.73, 9.68], [-7.65, 2.23, 12.83], [-8.58, 0.68, 15.65], [-1.87, 5.41, 6.92], [-1.86, 3.24, 9.68], [-9.23, 5.4, 12.74], [-10.74, 3.88, 15.72], [-3.75, 8.65, 6.92], [-3.74, 6.48, 9.68], [-11.57, 8.58, 12.69], [-2.22, 7.02, 15.72], [-3.52, 0.02, 27.33], [-4.5, 6.94, 27.64], [-2.54, 4.81, 27.64], [-2.59, 6.84, 25.29], [-1.67, 3.91, 25.17], [-5.38, 7.82, 25.17], [-3.53, 0.02, 22.88], [-4.46, 6.84, 22.88], [-2.59, 4.9, 22.88], [-2.56, 6.83, 20.5], [-1.69, 3.92, 20.58], [-5.39, 7.83, 20.57], [-11.05, 3.92, 18.54], [-4.41, 6.87, 18.19], [-2.5, 4.78, 18.08], [-1.65, 1.97, 27.33], [-2.62, 8.89, 27.64], [-11.92, 6.76, 27.64], [-11.97, 8.79, 25.29], [-11.05, 5.86, 25.17], [-1.63, 0.03, 25.17], [-1.65, 1.97, 22.88], [-2.59, 8.79, 22.88], [-11.96, 6.85, 22.88], [-11.98, 8.77, 20.48], [-11.02, 5.86, 20.61], [-1.65, 0.03, 20.57], [-9.09, 5.83, 18.39], [-2.59, 8.83, 18.15], [-11.81, 6.7, 18.11], [-7.28, 7.82, 27.33], [-6.37, 5.0, 27.64], [-4.42, 2.86, 27.64], [-4.47, 4.89, 25.29], [-3.55, 1.97, 25.17], [-7.25, 5.88, 25.17], [-7.28, 7.81, 22.88], [-6.34, 4.89, 22.88], [-4.46, 2.95, 22.88], [-4.44, 4.91, 20.46], [-3.59, 2.0, 20.52], [-7.25, 5.88, 20.58], [-1.7, 1.98, 18.38], [-6.36, 5.02, 18.13], [-4.44, 2.81, 17.98], [-9.15, 5.87, 27.33], [-8.25, 3.05, 27.64], [-6.29, 0.91, 27.64], [-6.34, 2.94, 25.29], [-5.42, 0.02, 25.17], [-9.13, 3.93, 25.17], [-9.15, 5.86, 22.88], [-8.21, 2.94, 22.88], [-6.34, 1.0, 22.88], [-6.36, 2.94, 20.47], [-5.43, 0.05, 20.54], [-9.1, 3.9, 20.58], [-5.37, 9.72, 18.35], [-8.3, 3.04, 18.07], [-6.38, 0.95, 18.09], [-11.03, 3.92, 27.33], [-10.12, 1.1, 27.64], [-10.04, 8.71, 27.64], [-8.22, 0.99, 25.29], [-9.17, 7.81, 25.17], [-11.0, 1.98, 25.17], [-11.03, 3.92, 22.88], [-10.09, 0.99, 22.88], [-10.09, 8.79, 22.88], [-8.24, 1.01, 20.49], [-9.16, 7.83, 20.57], [-11.01, 1.96, 20.59], [-7.31, 7.87, 18.37], [-10.24, 1.14, 18.06], [-10.08, 8.74, 18.13]], "relaxed_positions_A": [[-7.5, 2.16, 6.92], [-9.36, 9.73, 9.68], [-3.77, 2.22, 12.72], [-5.42, 1.18, 15.59], [-9.37, 5.41, 6.92], [-9.36, 3.24, 9.68], [-5.67, 5.49, 12.77], [-7.46, 4.44, 15.64], [-11.25, 8.65, 6.92], [-11.24, 6.48, 9.68], [-7.6, 8.7, 12.67], [-9.47, 7.7, 15.62], [-3.75, 2.16, 6.92], [-5.61, 9.73, 9.68], [-11.31, 2.2, 12.84], [-1.81, 1.22, 15.65], [-5.62, 5.41, 6.92], [-5.61, 3.24, 9.68], [-1.87, 5.46, 12.77], [-3.83, 4.54, 15.64], [-7.5, 8.65, 6.92], [-7.49, 6.48, 9.68], [-3.87, 8.71, 12.78], [-5.82, 7.83, 15.58], [-11.25, 2.16, 6.92], [-13.11, 9.73, 9.68], [-7.5, 2.25, 12.78], [-9.11, 1.16, 15.78], [-1.87, 5.41, 6.92], [-1.86, 3.24, 9.68], [-9.42, 5.45, 12.74], [-11.25, 4.44, 15.78], [-3.75, 8.65, 6.92], [-3.74, 6.48, 9.68], [-11.32, 8.69, 12.78], [-2.11, 7.73, 15.73], [-3.76, 0.41, 27.52], [-4.73, 7.33, 27.84], [-2.78, 5.2, 27.84], [-2.83, 7.23, 25.48], [-1.91, 4.3, 25.37], [-5.61, 8.21, 25.37], [-3.76, 0.4, 23.07], [-4.7, 7.22, 23.07], [-2.82, 5.28, 23.07], [-2.81, 7.22, 20.71], [-1.92, 4.31, 20.78], [-5.61, 8.19, 20.73], [-11.26, 4.3, 18.67], [-4.64, 7.25, 18.29], [-2.72, 5.21, 18.32], [-1.89, 2.36, 27.52], [-2.86, 9.28, 27.84], [-12.16, 7.14, 27.84], [-12.2, 9.18, 25.48], [-11.28, 6.25, 25.37], [-1.86, 0.42, 25.37], [-1.89, 2.35, 23.07], [-2.82, 9.17, 23.07], [-12.2, 7.23, 23.07], [-12.2, 9.18, 20.68], [-11.26, 6.25, 20.78], [-1.88, 0.41, 20.75], [-9.34, 6.24, 18.58], [-2.83, 9.21, 18.31], [-12.05, 7.12, 18.29], [-7.51, 8.21, 27.52], [-6.61, 5.38, 27.84], [-4.66, 3.25, 27.84], [-4.7, 5.28, 25.48], [-3.78, 2.35, 25.37], [-7.49, 6.26, 25.37], [-7.51, 8.2, 23.07], [-6.57, 5.28, 23.07], [-4.7, 3.33, 23.07], [-4.68, 5.27, 20.68], [-3.81, 2.36, 20.74], [-7.48, 6.26, 20.76], [-1.92, 2.38, 18.61], [-6.55, 5.37, 18.31], [-4.67, 3.21, 18.23], [-9.39, 6.26, 27.52], [-8.48, 3.43, 27.84], [-6.53, 1.3, 27.84], [-6.58, 3.33, 25.48], [-5.66, 0.4, 25.37], [-9.36, 4.31, 25.37], [-9.39, 6.25, 23.07], [-8.45, 3.33, 23.07], [-6.57, 1.39, 23.07], [-6.58, 3.34, 20.66], [-5.66, 0.41, 20.74], [-9.34, 4.29, 20.76], [-5.63, 10.12, 18.53], [-8.54, 3.42, 18.26], [-6.63, 1.35, 18.33], [-11.26, 4.31, 27.52], [-10.36, 1.49, 27.84], [-10.28, 9.09, 27.84], [-8.45, 1.38, 25.48], [-9.41, 8.2, 25.37], [-11.24, 2.36, 25.37], [-11.26, 4.3, 23.07], [-10.32, 1.38, 23.07], [-10.32, 9.18, 23.07], [-8.46, 1.4, 20.73], [-9.4, 8.21, 20.74], [-11.26, 2.36, 20.8], [-7.53, 8.23, 18.52], [-10.47, 1.5, 18.32], [-10.35, 9.18, 18.32]], "largest_force_eV_per_A": 0.06}, "notes_on_the_results": {"warnings": ["The joined cell has rearranged, moving an atom of La in La by 2.4 Å, and another search could end elsewhere."]}, "run_times": ["structure search with the learned potential PET-MAD and D3 (111 atoms): 279 s on 16 vCPUs (AMD EPYC).", "r²SCAN+rVV10 relaxation of a slab in our DFT code, 3 runs (75 to 111 atoms): 95 to 1,855 s each on 16 vCPUs (Intel Xeon).", "r²SCAN+rVV10 single point of a slab in our DFT code, 2 runs (75 to 111 atoms): 165 to 516 s each on 16 vCPUs (Intel Xeon).", "r²SCAN+rVV10 relaxation of a slab in our DFT code (36 atoms): 213 s on 16 vCPUs (Intel Xeon).", "r²SCAN+rVV10 single point of a slab in our DFT code (36 atoms): 184 s on 16 vCPUs (Intel Xeon)."]}